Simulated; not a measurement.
{"formula": "C8H8Cl2CoN4", "space_group": "I4_122", "property": "band gap", "method": {"name": "HSE06, without phonons or spin–orbit coupling", "program": "dft", "known_error": "In our tests on 44 magnetic insulators of 3d metals, HSE06 missed the measured gap, mostly an edge of absorption, by 0.7 eV on average, and was usually too wide."}, "notes": ["Excitations within a partly filled d shell can absorb light far below this gap.", "Coordinates of k are in the reciprocal axes of the conventional cell.", "The remaining notes are on the crystal's structure and ground state.", "r²SCAN+rVV10 can choose the wrong magnetic order, or give one to a crystal that really has none."], "structure": {"cell": {"a": 7.295, "c": 19.669}, "sites": [["Co", "4a", 0, 0, 0], ["C", "8f", 0.0616, 0.25, 0.125], ["C", "8f", 0.4284, 0.25, 0.125], ["C", "16g", 0.1646, 0.1704, 0.3242], ["N", "16g", 0.146, 0.1598, 0.075], ["H", "8f", 0.5764, 0.25, 0.125], ["H", "8f", 0.9134, 0.25, 0.125], ["H", "16g", 0.0971, 0.1044, 0.2818], ["Cl", "8e", 0.233, 0.767, 0]], "relaxed_in": "r²SCAN+rVV10", "starting_structure": "a measured one from the Crystallography Open Database"}, "values": {"band_gap_eV": 3.64, "gap_type": "indirect", "valence_top_at": "zone-boundary point k = (0, 0, 1)", "conduction_bottom_at": "Γ", "least_direct_gap_eV": 3.68, "least_direct_gap_at": "Γ"}, "ground_state": {"method": "r²SCAN+rVV10", "program": "dft", "energy_above_hull_meV_per_atom": 223, "band_gap_eV": 1.58, "magnetic_order": "antiferromagnetic"}, "run_times": {"this_property": ["HSE06 single point with band energies (46 atoms, 16 k-points, bands at 3 k-points, spin-polarised): 1.9 min on 16 vCPUs (AMD EPYC)."]}}